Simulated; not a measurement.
{"formula": "Na4PbS4", "space_group": "P-42_1c", "property": "refractive index and optical absorption", "method": {"name": "r²SCAN by independent particles, moved to HSE06's gap, without excitons, local fields, phonons or spin–orbit coupling", "program": "dft", "known_error": "In our tests on 54 crystals with direct gaps over 1.2 eV, it missed the refractive index measured below the gap by 3% on average, while Abbe numbers were about a quarter too high, and absorption near the edge was often only half the measured."}, "notes": ["If p, d or f levels of Pb form a band edge, spin–orbit coupling mixes them, which can brighten a weak or forbidden transition, though not one that parity forbids.", "The onsets share the error of HSE06's gap. In our tests on 150 semiconductors to which it gave 1 to 4 eV, HSE06 missed the measured gap by 0.3 eV on average, and was up to about 1 eV too narrow in ionic ones."], "caution": "The crystal's structure or ground state is in some doubt; see the notes after the results.", "structure": {"cell": {"a": 7.882, "c": 7.016}, "sites": [["Na", "8e", 0.0927, 0.3045, 0.4703], ["Pb", "2a", 0, 0, 0], ["S", "8e", 0.0992, 0.7523, 0.8059]], "relaxed_in": "r²SCAN", "starting_structure": "a calculated one from the Open Quantum Materials Database"}, "values": {"refractive_index_at_long_wavelengths": 2.16, "electronic_permittivity": 4.67, "refractive_index_at_589_nm": 2.38, "refractive_index_at_589_nm_by_polarisation": {"across c": 2.36, "along c": 2.42}, "birefringence_at_long_wavelengths": 0.009, "birefringence_at_589_nm": 0.06, "abbe_number": null, "onset_of_direct_absorption_at_1_per_μm_eV": 2.47, "onset_above_band_gap_eV": 0.07, "onset_of_direct_absorption_at_10_per_μm_eV": 2.82, "direct_absorption_at_589_nm_per_μm": 0, "efficiency_of_an_ideal_solar_cell_0.5_μm_thick_by_direct_absorption_percent": 13.0}, "ground_state": {"method": "r²SCAN", "program": "dft", "energy_above_hull_meV_per_atom": 9, "magnetic_order": "none"}, "notes_on_the_results": {"notes": ["Every transition is moved up by 0.63 eV, which makes the least direct gap 2.40 eV, as in HSE06. That is also its band gap.", "The transition across r²SCAN's least direct gap, at Γ, is weak: its Kane energy 2|p|²/m is 0.87 eV, as a mean over polarisations (1.3 across c and 0.00 along c). That is summed over the 2 transitions within about 0.03 eV of the lowest. The first transition at that point whose mean Kane energy is 1 eV or more lies 0.12 eV higher.", "The polarisations' onsets lie close together: their spread, from where one reaches 1 per μm to where all do, is 0.08 eV.", "Up to 9 eV, the mean ε₂, smoothed by 0.1 eV, has peaks of 4.7 at 3.1 eV, 4.9 at 5.6 eV and 6.0 at 7.6 eV.", "The mean index rises by 0.3478 from 656 to 486 nm, for an Abbe number of 4.0, which doesn't count, since the crystal absorbs at or near those wavelengths.", "Sunlight (AM1.5G) offers 7.5 mA/cm² above the band gap of 2.40 eV, of which a film 500 nm thick on a mirror, with no reflection at its front, absorbs 6.8. With only the radiative loss of a perfect absorber with that gap, a film's efficiency would be 13.0%.", "The remaining notes are on the crystal's structure and ground state.", "Spin–orbit coupling narrows the gap in r²SCAN little, if at all. In our tests on such compounds of Pb, Bi or Po, that gap was typically 20 to 30% narrower than HSE06's, which may itself be too wide."]}, "run_times": {"this_property": ["HSE06 single point with band energies (18 atoms, 36 k-points, bands at 4 k-points): 28 s on 16 vCPUs (Intel Xeon).", "r²SCAN single point with independent-particle optics (18 atoms, 36 k-points, 154 bands, k·p interpolation between the k-points): 94 s on 4 vCPUs (Intel Xeon).", "r²SCAN single point with independent-particle optics (18 atoms, 36 k-points, 1 k-point for the optics, 32 empty bands): 35 s on 4 vCPUs (Intel Xeon).", "Together these used 16 vCPU-minutes."]}}